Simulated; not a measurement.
{"formula": "Ba2RhAu", "space_group": "P2_1/m", "property": "optical response and colour of a metal", "method": {"name": "r²SCAN", "program": "dft", "known_error": "In our tests on 21 metals, its reflectance near 633 nm missed the measured one by 4 percentage points in the median, but by 19 to 28 in copper, TiN and AuAl₂, and in an earlier test by 38 in VN."}, "notes": ["The spectrum is that of independent particles, without local fields or spin–orbit coupling. The free electrons' damping isn't calculated, but taken as 0.1 eV. The transitions between bands are smeared by 0.1 eV, and their lifetimes, which would smooth peaks and dips, are left out.", "A reflectance is a flat surface's at normal incidence, and the colour is that of its mirror reflection in daylight. They and ε are means over polarisations. The film is free-standing and has that mean ε, and the sunlight is AM1.5G. The sphere is far smaller than the wavelength, and a value for a range is a mean over photon energy.", "r²SCAN puts the filled d bands of Au too high, so any transitions from them begin too low, in a true metal by some tenths of an eV.", "The lowest plasmon is taken as the first energy at which ε₁ rises through zero with an ε₂ under 2, or under 5 if that zero is sharp. The strongest peak of energy loss can lie far higher."], "structure": {"cell": {"a": 6.456, "b": 4.548, "c": 8.998, "beta": 111.62}, "sites": [["Ba", "2e", 0.1935, 0.25, 0.4191], ["Ba", "2e", 0.7199, 0.25, 0.942], ["Rh", "2e", 0.1522, 0.25, 0.7812], ["Au", "2e", 0.6387, 0.25, 0.2865]], "relaxed_in": "r²SCAN", "starting_structure": "a calculated one from the Alexandria database"}, "values": {"unscreened_plasma_energy_of_free_electrons_eV": 1.61, "least_unscreened_plasma_energy_over_polarisations_eV": 1.23, "polarisation_of_plasmon_and_onset": "in the direction in which the crystal conducts best", "lowest_plasmon_eV": 7.95, "interband_onset_eV": null, "reflectance_percent": {"450 nm": 51, "550 nm": 50, "633 nm": 49, "650 nm": 49}, "permittivity_at_633_nm": {"ε1": 2.9, "ε2": 17}, "interband_ε2": {"0.5 eV": 29, "0.75 eV": 23, "1 eV": 24, "1.25 eV": 23, "1.5 eV": 22, "2 eV": 17, "3 eV": 11, "5 eV": 3.8}, "colour_CIELAB": {"L*": 76, "a*": 0, "b*": -1, "C*": 1}, "sunlight_absorbed_by_an_opaque_piece_percent": 49, "daylight_through_a_10_nm_film_percent": 27, "width_of_hyperbolic_range_eV": 0.0, "absorption_of_a_small_sphere_in_water_um2_per_um3": {"400 to 700 nm": 17, "700 to 1350 nm": 5.1}, "mean_interband_ε2_from_800_to_2500_nm": 24}, "ground_state": {"method": "r²SCAN", "program": "dft", "energy_above_hull_meV_per_atom": 25, "magnetic_order": "none"}, "notes_on_the_results": {"notes": ["The free electrons' plasma energy is 1.61 eV (2.1 along b, 1.3 at 21° from a and 1.2 at 43° from c). The plasmon is given for light polarised in the direction in which the crystal conducts best. That polarisation's ε₁ first rises through zero at 0.31 eV, but with an ε₂ of 71 that is too damped to count as a plasmon. The lowest zero that is sharp, or has little loss, is the plasmon at 7.95 eV.", "Up to 8 eV, the mean ε₂ of the transitions between bands has a local peak of 4.7 at 5.5 eV. For light polarised in the direction in which the crystal conducts best, the ε₂ of the transitions between bands is already over 1 at 0.3 eV, the lowest energy that is looked at, so no onset is given. A clear window, in which it stays under 1 just above the plasmon, is looked for only where the plasmon lies under 5 eV.", "At 633 nm, by axis, ε is −2.1 + 19i along b, 4.2 + 17i at 39° from a and 6.7 + 17i at 18° from c. Depending on the polarisation, the reflectance runs from 46 to 55%, a contrast of 9 points.", "Between 0.5 and 5 eV, a small sphere of it in water absorbs with its most prominent peak at 4.10 eV, where its cross-section for each volume is 109 μm² per μm³ and ε is −3.1 + 2.3i for the polarisation that absorbs most. The sphere's plasmon needs ε₁ near −3.5 and a small ε₂.", "From 1.39 eV to 2.75 eV, ε₁ is negative for one polarisation and positive for another, and that is the widest of several such stretches. But to count as hyperbolic it has to be larger in size than ε₂ in both, and no such range is 0.05 eV wide. Within that stretch it comes nearest at 1.64 eV, where ε is −6.3 + 23i along b and 9.3 + 17i at 29° from a."]}, "run_times": {"this_property": ["r²SCAN single point with independent-particle optics (8 atoms, 240 k-points, 120-point k-mesh for the optics, 154 bands, k·p interpolation between the k-points): 2.3 min on 4 vCPUs (Intel Xeon)."]}}